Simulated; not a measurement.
{"formula": "Na2Li(NH2)3", "space_group": "P4_2/m", "property": "point defect", "of": {"defect": "Na on Li's site"}, "method": {"name": "r²SCAN supercell at one k-point, searched from several starting structures in PBEsol, corrected for its size, and set against HSE06's band edges", "program": "VASP 6.6.1, with our DFT code for the band edges and the permittivity, and pydefect 0.10.1 for the correction"}, "notes": ["Charges from +2 to −2 were calculated, in a supercell of 96 atoms whose images lie 8.8 Å apart. There, at one mean-value k-point, away from Γ, VASP relaxed 15 defect structures with PBEsol, and then, with r²SCAN, the best at each charge that the defect held. A relaxation stops, often at its first step in the second functional, once it is predicted to gain under 4 meV more in the first or 8 meV in the second, and that gain is counted. One that runs out of steps may have up to 50 meV left. The size correction (after Kumagai and Oba) uses a static permittivity of 14.7 to 16.1 by axis.", "An electron that might trap itself beside it wasn't sought. Only the nearest neighbours are listed, so longer bonds may be left out.", "The remaining notes are on the crystal's structure and ground state.", "The gap in r²SCAN is typically 20 to 30% too narrow, by our tests."], "caution": "Some of these results are doubtful; see the notes after them.", "values": {"stable_charges": null, "transition_levels": null, "formation_energy_with_fermi_level_at_valence_band_top_eV": null, "formation_energy_with_fermi_level_in_mid_gap_eV": null}, "structure": {"cell": {"a": 6.2, "c": 10.866}, "sites": [["Na", "2a", 0, 0, 0], ["Na", "2f", 0.5, 0.5, 0.25], ["Na", "4i", 0, 0.5, 0.1425], ["Li", "4j", 0.3578, 0.3473, 0], ["N", "4j", 0.2742, 0.6607, 0], ["N", "8k", 0.2015, 0.7236, 0.3389], ["H", "8k", 0.0557, 0.6554, 0.3586], ["H", "8k", 0.1652, 0.1627, 0.2266], ["H", "8k", 0.2432, 0.3082, 0.4263]], "relaxed_in": "r²SCAN", "starting_structure": "a calculated one from the Materials Project"}, "ground_state": {"method": "r²SCAN", "program": "our DFT code", "energy_above_hull_meV_per_atom": 0, "magnetic_order": "none"}, "notes_on_the_results": {"notes": ["The band edges are HSE06's, by our DFT code, 4.0 eV apart. Aligned by the mean electrostatic potential, HSE06's valence-band top lies 0.65 eV below r²SCAN's, and its conduction-band bottom 0.21 eV above r²SCAN's, whose gap is 3.13 eV with the supercell's settings. Unless it is said below, a deep level stays put while those edges move, so its depth changes by that edge's shift.", "The defect's levels aren't settled, since at a charge of +2 a run didn't finish or didn't settle.", "The study goes on without counting those runs of the defect, so none of the numbers below is settled. That leaves no calculated state at a charge of +2, though one there may be stable. It may lie far lower, so any formation energy below may be far too high, and any charge beyond those that were calculated is a guess. As the Fermi level rises through the gap, the defect's charge goes from +1 to 0. (+1/0) lies 0.98 eV above the valence-band top and 3.01 eV below the conduction-band bottom: its hole traps itself on a single N (one with 2 H, 1 Li and 4 Na neighbours). That comes from the closed shell's own orbital, counted from the band edge, which avoids the self-interaction that spreads such a carrier. This level moves with that edge, so HSE06's shift is no part of its depth. This study doesn't try the perfect crystal, which may trap a hole as deeply by itself.", "At a charge of 0, it has 4 N at 2.24 to 2.41 Å, 4 H at 2.43 to 2.47 Å and 1 Li at 2.71 Å, where Li had 4 N at 2.01 to 2.28 Å, 4 H at 2.31 to 2.37 Å and 1 Li at 2.59 Å, and lies 0.3 Å off the site. At a charge of +1 the defect has the trapped hole. 81% of its orbital is on one N. The N's 2 bonds to H, of 1.02 Å, hardly change, its 4 bonds to Na, of 2.34 to 2.55 Å, lengthen by between 0.05 and 0.30 Å, and its bond to Li, of 2.36 Å, lengthens by 0.30 Å.", "Formation energy, not settled: 0.40 eV with the Fermi level in mid-gap (−0.58 eV at the valence-band top and 0.40 eV at the conduction-band bottom), with chemical potentials, counted from the elements at 0 K, of −0.47 eV for Na and −1.02 eV for Li, in equilibrium with N₂ gas at 1000 K and 1 bar, solid NaH from the Materials Project and solid LiNH₂ from the Materials Project. By these energies the crystal can't form from H₂ and N₂ at 1000 K and 1 bar (−0.71 eV for H and −1.03 eV for N), so the growth that needs the least of those gases is taken, whether or not it is the best. Where the energy is below zero, the defect would form until it had moved the Fermi level.", "At a charge of +1 the defect can capture an electron from the conduction-band bottom, which frees 3.01 eV. Its luminescence isn't settled, since its levels aren't, so these numbers are only for information. The atoms then move, by 2.4 amu^½ Å in mass-weighted distance, and give 1.36 eV to phonons, so the emission peaks at 1.65 eV. Of that relaxation, 0.61 eV is the correction for the cell's size, mostly for the ions' polarisation beyond it. The motion and its forces are only those within the cell. By the forces that set off that motion, the phonons' mean energy is 57 meV, and so the Huang–Rhys factor is 24. That makes the band 0.66 eV wide at half its height in the cold, and 0.73 eV at 300 K. The two states' parabolas cross 0.50 eV up, which is the classical barrier to capture without light. Any error in HSE06's gap passes into these energies.", "At a charge of +2 at least one starting structure didn't settle, or rearranged the whole cell, and is left out."], "on_the_method": {"known_error": "This sort of defect wasn't checked systematically, but donors' levels deeper than 0.1 eV were 0.4 eV from measured ones on average, and anion vacancies' 0.6 eV; formation energies were 0.5 eV off for Schottky and Frenkel pairs, nearly all in halides, and a like calculation of neutral oxygen vacancies was 0.8 eV off."}}, "run_times": {"this_property": ["Our DFT code, r²SCAN single point (48 atoms, 36 k-points): 14 s on 4 vCPUs (Intel Xeon).", "Our DFT code, HSE06 single point with band energies (48 atoms, 18 k-points, bands at 1 k-point): 89 s on 16 vCPUs (Intel Xeon).", "Our DFT code, r²SCAN single point with band energies (48 atoms, 75 k-points, bands at 4 k-points): 7 s on 16 vCPUs (Intel Xeon).", "Our DFT code, r²SCAN DFPT Γ-point phonons, permittivity and Born charges with their ground state (48 atoms, 36 k-points, further k-points of its own for the field's response): 76 s on 16 vCPUs (AMD EPYC).", "pydefect, finite-size charge corrections, 17 runs: 2 to 8 s each on 4 vCPUs, summing to 50 s.", "Its runs, timed or not, include those on the perfect crystal, and any on an element, but not those behind its hull of competing phases."]}}